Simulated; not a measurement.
{"material": "P6₃/mmc Sr(0001) on P6₃/mcm Ti₅Si₃(0001)", "family": "joints between two conductors", "design": {"substrate": "Ti5Si3", "film": "Sr", "fit": 1}, "method": "One abrupt interface between two stoichiometric slabs in vacuum, at 0 K, with the film strained to the substrate. Indices are on the axes of each space group's standard setting. Each crystal was relaxed beforehand in r²SCAN+rVV10 in VASP. The learned potential PET-MAD ranked its faces and endings, and with D3 chose the arrangement, and but for magnetic metals and some other magnets set the film's thinning and inner displacements and each slab's far face, which DFT holds as they are. r²SCAN+rVV10 in our DFT code (PAW, 480 eV, dipole correction) relaxed up to 6 Å on each side of the interface, and the same atoms of each slab alone, for up to three pairs of endings. The values are those of the pair with the highest work of separation less the cost of its two cuts, which is the potential's less what the bare slabs gain in DFT.", "check_against_measurements": {"summary": "The works were compared with published values for 30 pairs. The 6 pairs of solid elements, whose values rest on estimated surface energies, were 0.27 J/m² off (root mean square), but the 24 of a metal on a carbide, nitride or boride, mostly measured as liquid drops and then raised by 28% (the median by which the solid metals' calculated surface energies exceed their liquids' measured surface tensions), were 1.3 J/m² too high on average, and their differences hardly beat predicting none (1.15 against 1.26 J/m²). The work functions of 41 faces, nearly all of elements, were 0.31 eV off, and 0.11 eV too low on average. Works between other compounds, and the distance, are unchecked. About a fifth of the library was added after this comparison: most of its magnets, ordered alloys and semimetals, every crystal of over 24 atoms, and those with Pr, Nd or a noble gas.", "properties": {"work of separation": {"bar": "missed, with an error in a change of 1.18 J/m², against a bar of 0.45 and 1.44 for predicting no change", "least_change_taken_as_resolved": "1.45 J/m²"}, "contact potential": {"bar": "missed, with an error in a change of 0.41 eV, against a bar of 0.30 and 0.82 for predicting no change", "least_change_taken_as_resolved": "0.45 eV"}}}, "warnings": ["Nothing tests how far the two crystals would react in time, or whether this interface could be grown. Other faces, endings or oxygen contents can give very different values."], "substrate": {"formula": "Ti5Si3", "space_group": "P6_3/mcm", "lattice_lengths_A": [7.44, 7.44, 5.104], "face": "(0001)", "cells_in_the_ending": 1, "outer_planes_before_relaxing": "Ti₃Si₃, Ti₂ at 1.3 Å, Ti₃Si₃ at 2.6 Å", "on_the_relaxed_bare_face": "each element's outermost atom lies at a depth of 0.0 Å for Si and 0.2 Å for Ti", "bare_work_function_eV": 4.41}, "film": {"formula": "Sr", "space_group": "P6_3/mmc", "lattice_lengths_A": [4.275, 4.275, 7.102], "face": "(0001)", "cells_in_the_ending": 1, "outer_planes_before_relaxing": "Sr, Sr at 3.6 Å", "note": "The lattice lengths are the unstrained crystal's, and the bare levels the strained film's.", "bare_work_function_eV": 2.8}, "fit": "3 cells of Sr(0001) on 1 of Ti₅Si₃(0001), with [01-10] along [11-20], in 47.9 Å² and 52 atoms; the film is strained by +0.5% and +0.5% in the plane and −0.1% along its normal", "values": {"work_of_separation_J_per_m2": 1.99, "shortest_distance_across_A": 3.24, "contact_potential_eV": -1.62}, "standard_errors": {}, "definitions": {"work_of_separation_J_per_m2": "The energy to part the interface into two relaxed slabs, with the film still strained.", "shortest_distance_across_A": "The shortest distance between an atom of the substrate and one of the film.", "contact_potential_eV": "The film's work function less the substrate's, on the bare faces that join."}, "search": ["the learned potential PET-MAD, with D3's dispersion, relaxed 48 placings of 3 pairs of endings, and has a work of separation of 2.06 J/m² for this one", "Ti₅Si₃ ends, before relaxing and in one cell of its face, in Ti₃Si₃, Ti₂ at 1.3 Å, Ti₃Si₃ at 2.6 Å", "Sr ends, before relaxing and in one cell of its face, in Sr, Sr at 3.6 Å"], "other_endings": ["in the same DFT with Ti₅Si₃ ending in Ti₂, Ti₃Si₃ at 1.3 Å, Ti₂ at 2.6 Å, which ranks 0.33 J/m² behind: contact potential −0.11 eV and work of separation 1.68 J/m², with a bare work function of 2.91 eV for Ti₅Si₃ and Sr–Si nearest across (its joined cell's furthest atom, of Sr, moved 0.19 Å)", "in the same DFT with Ti₅Si₃ ending in Ti, Ti₃Si₃ at 1.3 Å, Ti₂ at 2.6 Å (the cut goes through a plane of Ti₂, and leaves it partly filled, with Ti), which ranks 0.43 J/m² behind: contact potential −0.45 eV and work of separation 1.62 J/m², with a bare work function of 3.25 eV for Ti₅Si₃ and Sr–Si nearest across (its joined cell's furthest atom, of Sr, moved 0.50 Å; less sure, for a slab that may have changed form)"], "bonding": "shortest distance across 3.24 Å (Sr–Si, the film's atom first); contacts within 1.17 times their covalent radii and 0.7 Å of both atoms' shortest: Sr–Si 12.5 per nm² at 3.24 Å, Sr–Ti 22.9 per nm² at 3.38–3.84 Å", "structure": {"cell_A": [[7.44, 0.0, 0.0], [-3.72, 6.443, 0.0], [0.0, 0.0, 38.4]], "symbols": "Ti Ti Ti Ti Ti Si Si Si Ti Ti Ti Ti Ti Si Si Si Ti Ti Ti Ti Ti Si Si Si Ti Ti Ti Ti Ti Si Si Si Ti Ti Ti Ti Ti Si Si Si Sr Sr Sr Sr Sr Sr Sr Sr Sr Sr Sr Sr", "substrate_atoms": 40, "positions_from_the_learned_potential_A": [[3.72, 2.15, 6.98], [-0.0, 4.29, 6.98], [-2.8, 4.85, 8.4], [5.59, 0.0, 8.4], [0.92, 1.6, 8.4], [5.97, 2.55, 8.16], [2.94, 0.0, 8.15], [2.25, 3.9, 8.16], [-0.0, 4.3, 9.48], [3.72, 2.15, 9.48], [6.51, 1.61, 10.78], [-1.86, 6.44, 10.78], [2.79, 4.83, 10.78], [5.18, 3.91, 10.82], [0.8, 6.44, 10.82], [1.46, 2.53, 10.82], [3.72, 2.15, 12.05], [-0.0, 4.29, 12.05], [4.65, 4.83, 13.33], [1.86, 6.44, 13.33], [0.93, 1.61, 13.33], [-1.46, 2.53, 13.33], [-0.8, 6.44, 13.33], [2.26, 3.92, 13.33], [0.0, 4.3, 14.61], [3.72, 2.15, 14.61], [-0.93, 1.61, 15.87], [-1.86, 6.44, 15.87], [2.79, 4.83, 15.87], [-2.25, 3.9, 15.86], [4.51, 0.0, 15.86], [1.47, 2.54, 15.86], [3.72, 2.15, 17.27], [-0.0, 4.3, 17.27], [-2.82, 4.88, 18.23], [5.63, 0.0, 18.23], [0.91, 1.57, 18.24], [-1.45, 2.52, 18.45], [2.9, 0.0, 18.46], [2.27, 3.93, 18.45], [1.24, 2.15, 31.42], [0.0, 4.3, 27.98], [1.25, 2.17, 24.48], [-0.0, 4.3, 20.7], [-2.48, 4.3, 31.42], [0.0, 0.0, 27.98], [-2.47, 4.28, 24.48], [0.0, 0.0, 21.06], [4.96, 0.0, 31.42], [3.72, 2.15, 27.98], [4.94, 0.0, 24.48], [3.72, 2.15, 20.7]], "relaxed_positions_A": [[3.72, 2.15, 6.98], [-0.0, 4.29, 6.98], [-2.8, 4.85, 8.4], [5.59, 0.0, 8.4], [0.92, 1.6, 8.4], [5.97, 2.55, 8.16], [2.94, 0.0, 8.15], [2.25, 3.9, 8.16], [-0.0, 4.3, 9.48], [3.72, 2.15, 9.48], [6.51, 1.61, 10.78], [-1.86, 6.44, 10.78], [2.79, 4.83, 10.78], [5.18, 3.91, 10.82], [0.8, 6.44, 10.82], [1.46, 2.53, 10.82], [3.72, 2.15, 12.05], [-0.0, 4.29, 12.05], [4.65, 4.83, 13.33], [1.86, 6.44, 13.33], [0.93, 1.61, 13.33], [-1.46, 2.53, 13.33], [-0.8, 6.44, 13.33], [2.26, 3.92, 13.33], [-0.0, 4.29, 14.62], [3.72, 2.15, 14.62], [-0.93, 1.61, 15.89], [-1.86, 6.44, 15.89], [2.79, 4.83, 15.89], [-2.25, 3.9, 15.87], [4.5, -0.0, 15.87], [1.47, 2.54, 15.87], [3.72, 2.15, 17.28], [-0.0, 4.29, 17.28], [-2.81, 4.86, 18.24], [5.61, -0.0, 18.24], [0.91, 1.58, 18.23], [-1.46, 2.52, 18.5], [2.91, -0.0, 18.51], [2.27, 3.92, 18.51], [1.25, 2.17, 31.49], [0.01, 4.31, 28.04], [1.25, 2.17, 24.52], [0.0, 4.3, 20.79], [-2.47, 4.31, 31.49], [0.01, 0.02, 28.04], [-2.46, 4.28, 24.52], [0.0, 0.0, 21.08], [4.97, 0.02, 31.49], [3.73, 2.16, 28.04], [4.94, 0.0, 24.52], [3.72, 2.15, 20.79]], "largest_force_eV_per_A": 0.013}, "run_times": ["structure search with the learned potential PET-MAD and D3 (52 atoms): 95 s on 16 vCPUs (Intel Xeon).", "r²SCAN+rVV10 relaxation of a slab in our DFT code, 5 runs (40 to 52 atoms): 87 to 192 s each on 16 vCPUs (AMD EPYC).", "r²SCAN+rVV10 single point of a slab in our DFT code, 6 runs (40 to 52 atoms): 42 to 170 s each on 16 vCPUs (AMD EPYC, Intel Xeon).", "r²SCAN+rVV10 relaxation of a slab in our DFT code (12 atoms): 32 s on 16 vCPUs (AMD EPYC).", "r²SCAN+rVV10 single point of a slab in our DFT code (12 atoms): 28 s on 16 vCPUs (AMD EPYC).", "r²SCAN+rVV10 relaxation of a slab in our DFT code (52 atoms): 296 s on 16 vCPUs (AMD EPYC)."]}